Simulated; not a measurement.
{"material": "amorphous SiO₂/largely crystalline HfO₂ with an oxide layer of 50% B and 50% Mg", "family": "dipole layers between amorphous silica and largely crystalline hafnia", "design": {"dopant": "Mg", "codopant": "B", "share": 50}, "added_cations_1e14_per_cm2": {"B": 3.63, "Mg": 3.63}, "method": "Learned potentials made this structure. NEP89 quenched the two films, and PET-MAD relaxed them, and then, with every mass set to 25 u, melted the middle of the stack at 5000 K, held it at 3200 K for 4.5 ps, cooled it to 1400 K in 9 ps and then to 100 K, and relaxed it. r²SCAN at 500 eV (PAW, Γ point, dipole correction) then relaxed it for up to 12 steps, towards 0.12 eV/Å. Atoms tagged 0 stayed where the potentials put them, and those tagged 2 moved as one body. The undoped stacks' and crystalline oxides' values were calculated beforehand in the DFT code, with the same PAW files. A threshold shift is the vacuum step of a blank, which is the same stack with a layer of HfO₂, less this stack's.", "check_against_measurements": "This method missed its check: for six elements, differences between mean shifts were 0.32 V off, where 0.25 was allowed and predicting no change gives 0.44. That supports a large change's direction, and not its size. The other quantities are unchecked.", "limits": "There is no silicon channel, gate metal or fixed charge, and the layer was put at the interface by hand. The potentials have no explicit long-range electrostatics. PET-MAD's energies favour large dipoles more than r²SCAN's do, so it probably exaggerates differences between layers. The slab's free faces can set its gap. The melt's height is fixed by an assumed volume for each oxide, which the added thickness mostly repeats.", "note": "This is one small glass. Its step scatters from glass to glass by 0.6 to 1.2 V, depending on the layer, so only the mean of many is a prediction. A state's shares are as the DFT code divides it among the atoms, and another division would give other shares.", "zero_of_the_shifts": "The blank only adds HfO₂ to HfO₂, which should shift nothing, yet its vacuum step lies 0.26 ± 0.05 V from that of the stack with no layer, for an unknown cause. So the zero of these shifts is unsure by about that much, and those from the blank were mostly more negative than the measured ones. This layer's mean shift is negative from the blank and positive from the stack with no layer, so the calculation doesn't show which way it moves a threshold.", "threshold_shift_of_all_cells_V": {"mean": -0.23, "standard_error": 0.079, "cells": 127, "mean_from_the_stack_with_no_layer": 0.039}, "r2SCAN": {"vacuum_step_hafnia_less_silica_eV": -1.184, "slab_gap_eV": 3.488, "highest_filled_state_shares": {"O": 0.93, "Si": 0.01, "Hf": 0.01, "B": 0.02, "Mg": 0.02}, "lowest_empty_state_shares": {"O": 0.41, "Si": 0.0, "Hf": 0.59, "B": 0.0, "Mg": 0.0}, "threshold_shift_V": -0.74, "largest_force_left_eV_per_angstrom": 0.163, "dopants": {"B": {"effective_coordination_number": 3.18, "oxygen_bond_angstrom": 1.4, "share_of_its_oxygens_on_Si": 0.23, "share_of_its_oxygens_on_Hf": 0.69}, "Mg": {"effective_coordination_number": 4.08, "oxygen_bond_angstrom": 2.0, "share_of_its_oxygens_on_Si": 0.2, "share_of_its_oxygens_on_Hf": 0.8}}, "Si_O_Si_bridges": 44, "oxygens_on_one_Si": 8, "O_O_bonds": 0}, "structure_from_the_learned_potentials": {"cell_angstrom": [10.5, 10.5, 28.0], "elements": "O O O O O Si O Si O O O O Si O Si O Si O Si O O O O Si O Si Si Si O Si O O O Si O Si Si O Si Si O O Si O O Si O Si O O O O O O O Si Si O O O O Si O O O O O O Si O O Si O O O O Hf O Hf Hf Hf Hf O O O O O O O Hf O O O O O O Hf O Hf Hf O O O O O O Hf O O O O Hf O Hf O O O Hf O Hf O O O O Hf O O O O O Hf Hf Hf O O Hf Hf O O Hf O Hf Hf Hf O B O O B O Mg Mg O Mg Mg O O O B B O O", "tags": "111010001010100110011111111010010001111111010010001100111010000001000010112111222221212221211121221211112122112121212222221122122212111112112112111111111111111111", "positions_angstrom": [[3.475, 1.922, 9.726], [2.202, 7.704, 9.727], [6.161, 5.6, 11.144], [7.817, 4.798, 7.907], [0.02, 3.853, 12.174], [1.522, 1.25, 6.156], [5.402, 3.393, 7.65], [4.64, 0.647, 6.287], [4.632, 1.04, 12.516], [2.52, 8.545, 5.336], [4.116, 4.725, 9.712], [1.077, 5.396, 6.637], [4.346, 0.608, 9.318], [9.558, 6.74, 7.868], [8.636, 4.002, 6.751], [9.675, 0.904, 9.386], [3.614, 7.779, 12.692], [3.071, 0.876, 6.042], [10.462, 2.067, 8.51], [4.713, 8.885, 12.152], [2.112, 8.263, 12.251], [7.915, 6.85, 9.938], [7.692, 3.064, 13.891], [10.033, 5.104, 11.297], [1.236, 0.732, 10.967], [1.183, 7.844, 10.992], [5.478, 10.291, 11.915], [1.106, 8.886, 6.053], [8.671, 5.516, 12.046], [4.436, 5.568, 5.655], [0.708, 10.421, 5.593], [0.901, 2.884, 9.599], [4.964, 9.688, 5.654], [10.241, 6.297, 6.449], [1.336, 2.779, 5.55], [7.601, 6.945, 14.44], [4.651, 5.107, 11.22], [6.988, 10.278, 12.49], [3.927, 2.463, 12.639], [10.251, 0.117, 10.739], [3.835, 6.305, 11.962], [9.589, 4.858, 9.745], [2.011, 4.146, 6.183], [0.008, 9.0, 10.722], [1.316, 8.785, 7.68], [4.153, 4.334, 8.135], [2.489, 2.753, 11.823], [5.995, 3.208, 6.126], [0.04, 7.7, 5.671], [4.352, 5.691, 7.276], [0.54, 6.392, 11.296], [8.976, 7.686, 14.976], [7.597, 3.036, 6.02], [9.241, 5.176, 5.781], [3.133, 10.056, 9.372], [2.003, 2.066, 10.444], [7.477, 6.429, 11.503], [9.753, 3.099, 7.492], [7.254, 7.375, 12.839], [5.626, 4.54, 5.261], [3.855, 8.33, 7.575], [4.02, 8.399, 5.945], [4.667, 7.1, 5.209], [5.421, 1.825, 5.522], [1.115, 1.322, 7.701], [5.516, 0.152, 10.323], [2.792, 3.655, 7.536], [5.012, 0.698, 7.872], [2.661, 8.774, 8.597], [3.067, 4.83, 5.141], [4.747, 3.731, 12.085], [8.626, 5.834, 8.837], [6.53, 7.496, 15.55], [2.308, 0.646, 19.296], [2.198, 2.164, 22.858], [4.776, 5.186, 16.909], [4.256, 9.142, 18.808], [4.108, 7.656, 17.351], [7.448, 8.562, 22.431], [2.196, 5.975, 21.336], [0.447, 8.563, 22.433], [0.448, 3.311, 22.433], [7.448, 7.089, 21.043], [10.329, 5.422, 17.302], [0.447, 9.813, 20.848], [1.893, 8.755, 18.714], [0.448, 1.84, 21.043], [5.698, 7.417, 22.857], [0.448, 4.563, 20.85], [9.187, 9.455, 15.876], [9.195, 9.856, 22.804], [8.684, 10.412, 14.19], [2.096, 5.934, 19.232], [0.774, 1.934, 17.565], [9.196, 2.164, 22.857], [9.139, 0.621, 19.102], [3.948, 8.562, 22.434], [7.446, 1.839, 21.043], [3.838, 4.064, 15.476], [5.697, 5.975, 21.335], [7.746, 5.421, 17.658], [5.193, 3.179, 18.702], [5.327, 0.427, 19.185], [6.179, 8.344, 18.596], [2.197, 7.415, 22.859], [9.384, 6.337, 19.216], [5.696, 0.726, 21.332], [9.197, 7.415, 22.858], [3.671, 10.222, 17.249], [1.351, 7.48, 16.403], [3.945, 4.561, 20.852], [0.649, 7.225, 18.358], [7.447, 9.812, 20.847], [3.778, 4.798, 18.68], [3.945, 9.812, 20.85], [7.657, 5.342, 14.552], [2.195, 9.857, 22.807], [2.196, 0.726, 21.334], [0.448, 7.09, 21.044], [9.197, 0.727, 21.332], [5.697, 2.166, 22.858], [5.696, 4.607, 22.809], [5.642, 5.683, 19.236], [9.243, 3.969, 18.786], [7.447, 3.311, 22.433], [3.947, 1.839, 21.044], [2.345, 4.972, 14.475], [3.947, 7.088, 21.047], [7.445, 4.562, 20.85], [2.194, 4.606, 22.81], [7.109, 3.884, 18.855], [9.197, 5.976, 21.334], [5.991, 6.77, 17.321], [0.432, 10.293, 16.398], [3.449, 2.288, 16.533], [2.939, 8.634, 15.895], [3.877, 1.643, 18.402], [9.197, 4.605, 22.806], [2.617, 3.172, 19.168], [1.775, 1.35, 15.615], [5.698, 9.857, 22.806], [0.597, 10.415, 18.483], [0.842, 3.729, 18.415], [3.947, 3.311, 22.434], [2.472, 10.23, 14.819], [8.201, 0.977, 18.053], [9.742, 8.723, 18.066], [3.672, 7.709, 14.302], [8.264, 0.015, 12.904], [7.565, 2.126, 18.002], [7.915, 9.139, 18.975], [9.42, 2.575, 13.357], [3.267, 2.55, 14.099], [1.543, 3.621, 13.356], [1.167, 5.648, 15.818], [0.536, 2.317, 14.455], [5.64, 4.045, 14.66], [7.959, 10.41, 17.19], [9.143, 5.326, 18.198], [6.991, 4.101, 14.344], [9.225, 0.524, 11.976], [2.242, 4.532, 17.086]]}, "structure_after_r2SCAN": {"cell_angstrom": [10.5, 10.5, 28.0], "elements": "O O O O O Si O Si O O O O Si O Si O Si O Si O O O O Si O Si Si Si O Si O O O Si O Si Si O Si Si O O Si O O Si O Si O O O O O O O Si Si O O O O Si O O O O O O Si O O Si O O O O Hf O Hf Hf Hf Hf O O O O O O O Hf O O O O O O Hf O Hf Hf O O O O O O Hf O O O O Hf O Hf O O O Hf O Hf O O O O Hf O O O O O Hf Hf Hf O O Hf Hf O O Hf O Hf Hf Hf O B O O B O Mg Mg O Mg Mg O O O B B O O", "tags": "111010001010100110011111111010010001111111010010001100111010000001000010112111222221212221211121221211112122112121212222221122122212111112112112111111111111111111", "positions_angstrom": [[3.409, 1.926, 9.725], [2.282, 7.631, 9.676], [6.22, 5.639, 11.164], [7.817, 4.798, 7.907], [-0.192, 3.923, 12.224], [1.522, 1.25, 6.156], [5.402, 3.393, 7.65], [4.64, 0.647, 6.287], [4.53, 1.203, 12.534], [2.52, 8.545, 5.336], [4.143, 4.799, 9.69], [1.077, 5.396, 6.637], [4.329, 0.64, 9.319], [9.558, 6.74, 7.868], [8.636, 4.002, 6.751], [9.663, 0.859, 9.28], [3.588, 7.928, 12.641], [3.071, 0.876, 6.042], [10.462, 2.067, 8.51], [4.659, 9.068, 12.145], [2.078, 8.33, 12.163], [7.862, 6.916, 9.824], [7.637, 3.618, 14.145], [9.968, 5.194, 11.327], [1.165, 0.697, 10.931], [1.223, 7.795, 10.899], [5.421, 10.475, 11.956], [1.106, 8.886, 6.053], [8.718, 5.889, 12.051], [4.436, 5.568, 5.655], [0.708, 10.421, 5.593], [0.849, 2.891, 9.615], [4.964, 9.688, 5.654], [10.241, 6.297, 6.449], [1.336, 2.779, 5.55], [7.473, 7.529, 14.239], [4.681, 5.234, 11.183], [6.881, 10.549, 12.643], [3.832, 2.625, 12.603], [10.227, 0.002, 10.586], [3.913, 6.475, 11.916], [9.509, 4.873, 9.801], [2.011, 4.146, 6.183], [0.069, 8.906, 10.5], [1.316, 8.785, 7.68], [4.153, 4.334, 8.135], [2.372, 2.789, 11.813], [5.995, 3.208, 6.126], [0.04, 7.7, 5.671], [4.352, 5.691, 7.276], [0.644, 6.327, 11.249], [8.82, 8.397, 14.648], [7.597, 3.036, 6.02], [9.241, 5.176, 5.781], [3.161, 10.035, 9.397], [1.936, 2.041, 10.448], [7.454, 6.629, 11.411], [9.753, 3.099, 7.492], [7.137, 7.721, 12.596], [5.626, 4.54, 5.261], [3.855, 8.33, 7.575], [4.02, 8.399, 5.945], [4.667, 7.1, 5.209], [5.421, 1.825, 5.522], [1.115, 1.322, 7.701], [5.513, 0.305, 10.359], [2.792, 3.655, 7.536], [5.012, 0.698, 7.872], [2.661, 8.774, 8.597], [3.067, 4.83, 5.141], [4.665, 3.845, 12.01], [8.626, 5.834, 8.837], [6.389, 8.124, 15.307], [2.194, 1.247, 19.059], [2.021, 2.856, 22.6], [4.612, 5.836, 16.668], [3.998, 9.856, 18.531], [3.896, 8.292, 17.162], [7.271, 9.254, 22.173], [2.019, 6.668, 21.078], [0.27, 9.255, 22.176], [0.271, 4.003, 22.175], [7.271, 7.781, 20.785], [10.145, 6.025, 17.026], [0.27, 10.505, 20.591], [1.696, 9.371, 18.448], [0.271, 2.532, 20.786], [5.521, 8.109, 22.599], [0.271, 5.255, 20.593], [9.161, 10.079, 15.667], [9.018, 10.548, 22.547], [8.773, 11.205, 13.962], [1.914, 6.622, 18.973], [0.653, 2.513, 17.415], [9.019, 2.856, 22.599], [8.951, 1.282, 18.836], [3.771, 9.254, 22.177], [7.269, 2.531, 20.785], [3.731, 4.679, 15.239], [5.52, 6.667, 21.077], [7.575, 6.093, 17.426], [5.034, 3.894, 18.582], [5.156, 1.091, 18.92], [5.976, 9.074, 18.29], [2.02, 8.107, 22.602], [9.233, 6.97, 18.95], [5.519, 1.418, 21.075], [9.02, 8.107, 22.601], [3.365, 10.895, 16.938], [1.12, 8.036, 16.099], [3.768, 5.253, 20.594], [0.456, 7.834, 18.066], [7.27, 10.504, 20.59], [3.587, 5.498, 18.429], [3.768, 10.504, 20.592], [7.599, 5.951, 14.51], [2.018, 10.549, 22.55], [2.019, 1.418, 21.076], [0.27, 7.782, 20.786], [9.02, 1.419, 21.074], [5.52, 2.858, 22.6], [5.519, 5.299, 22.552], [5.453, 6.411, 18.98], [9.072, 4.605, 18.541], [7.27, 4.003, 22.176], [3.77, 2.531, 20.787], [2.164, 5.38, 14.194], [3.77, 7.78, 20.789], [7.268, 5.254, 20.592], [2.017, 5.298, 22.552], [6.95, 4.553, 18.614], [9.02, 6.668, 21.077], [5.813, 7.445, 17.099], [0.438, 10.821, 16.192], [3.434, 2.998, 16.43], [2.75, 9.131, 15.642], [3.734, 2.379, 18.28], [9.02, 5.297, 22.549], [2.422, 3.868, 18.984], [1.936, 1.764, 15.49], [5.521, 10.549, 22.549], [0.445, 11.056, 18.27], [0.672, 4.342, 18.153], [3.77, 4.003, 22.177], [2.406, 10.664, 14.468], [8.067, 1.679, 17.758], [9.536, 9.364, 17.775], [3.561, 7.948, 14.257], [8.225, 0.285, 12.762], [7.371, 2.796, 17.748], [7.694, 9.883, 18.69], [9.277, 2.835, 13.728], [3.232, 2.915, 14.057], [1.433, 3.869, 13.243], [0.989, 6.176, 15.509], [0.541, 2.73, 14.547], [5.529, 4.74, 14.433], [7.902, 11.159, 16.824], [8.976, 5.955, 17.938], [6.919, 4.712, 14.347], [9.059, 0.186, 11.679], [2.077, 5.172, 16.843]]}, "run_times": ["melt and quench of 2 cells with the learned potential PET-MAD, 64 runs (162 atoms): 2,674 to 4,575 s each on 4 vCPUs (AMD EPYC, Intel Xeon).", "r²SCAN relaxation, 128 runs (162 atoms): 99 to 1,332 s each on 16 vCPUs (AMD EPYC, Intel Xeon).", "HSE06 single point, 4 runs (162 atoms): 365 to 832 s each on 16 vCPUs (AMD EPYC, Intel Xeon)."]}